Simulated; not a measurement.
{"step": "HI* → H* + I*", "face": "NiSi(111)", "about": "Part of a network of reactions for the thermal atomic layer deposition of NiSi on itself. The slab was cut from the crystal at rev-vdW-DF2's lattice (a = 5.156, b = 3.364, c = 5.600 Å), and is 8.2 Å thick, with its lowest 57% of atoms held and Ni and Si outermost. In rev-vdW-DF2 it had the lowest surface energy, by only 1 to 3%, of 39 endings of 9 low-index faces that aren't polar, each in its smallest cell, at chemical potentials midway between those of the film's equilibria with its two neighbouring solids. In rev-vdW-DF2's tests of this slab with Cl, CO and an adatom, a finer k-mesh than the energies' moved an energy of adsorption by up to 0.01 eV (0.8%), a wider cell (where the site was the same) by 0.009 eV (0.7%), and more held layers by 0.03 eV (2.3%), where the percentages are of those energies' mean size.", "method": "Plane-wave PAW DFT in our DFT code. rev-vdW-DF2 made the structures and vibrations, from starts that learned potentials proposed, and r²SCAN+rVV10, optB88-vdW and RPBE are single points on those structures. optB88-vdW is close kin to rev-vdW-DF2, so their agreement shows little, and RPBE has no dispersion, so it binds large fragments too weakly. A star marks what is adsorbed. Each fragment is alone in its cell on a clean face, where a film that grows is crowded and rough. Energies are electronic, with no zero-point energy unless they say so. The slab is Ni42Si48, with its lowest 51 atoms held, in a cell of 1.16 nm² by 25 Å, with a dipole correction. Its k-mesh is 2×2 shifted for structures and 3×3 shifted for energies, which are extrapolated from a Gaussian smearing of 0.2 eV. Each energy had a search for lower electronic states. rev-vdW-DF2's also tested for a magnet, and the other methods have spin only where it found one. Wavenumbers are with the slab held still, so by the reduced mass the stretch of a bond to one of its atoms is too low, by up to about half where that atom is much the lighter. Reactants and products are each at their lowest found, and apart, from runs that aren't among those timed here. Free molecules and solids were relaxed in rev-vdW-DF2 too, in cells and meshes of their own, and each method has one cutoff for them and the slab. Atoms count as bonded within 1.22 times the sum of their covalent radii plus 0.1 Å, and hollows of different stacking aren't told apart.", "search": "The learned potential PET-MAD began 18 scans and 40 guesses with the bonds half made, and refined the lowest, which it also tried at 24 other places. Another learned potential climbed from 32 copies of the lowest tops. DFT tried 2 of the lowest paths, and a lower one may exist. Moves between sites and conformers are taken to be faster than the step. One calculator jumped between all these structures, which is the likely cause of any warning on its trajectory's energy.", "known_errors": ["Against 15 barriers of small molecules on Ru, Rh, Ir and NiAl, derived from measurements (three are those of functionals that match molecular beams, one of them RPBE), the mean absolute error was 0.41 eV (46% of the mean size) in rev-vdW-DF2, 0.50 (55%) in r²SCAN+rVV10, 0.35 (39%) in optB88-vdW and 0.16 (18%) in RPBE. On average rev-vdW-DF2 put the 7 from the gas 0.56 eV (77%) too low, the 5 splittings on the surface 0.29 eV (31%) too low and the 3 recombinations 0.28 eV (22%) too high. In rev-vdW-DF2, 29 differences between them of over 0.2 eV (0.87 on average) were 58% off, and 86% had the right sign. So rev-vdW-DF2 missed our pass mark (0.2 eV and 25%, with differences under 50% off and 85% right in sign). RPBE met it. Trends between faces are barely tested. No measured case had a halogen, a precursor or a large ligand, or was on Mo or a silicide.", "A random 162 steps were searched again on PET-MAD alone, about three times as hard and from another seed. In rev-vdW-DF2 its top was over 0.1 eV lower (about 14% of a typical barrier) in 24, and that much higher in 11. Only 10 of the lower ones were converged saddles that lead to the products, and those were at most 0.5 eV lower.", "As a test of the program alone, VASP made r²SCAN+rVV10 single points on the same structures for 1099 steps of smaller fragments without spin. Its barriers differed from our DFT code's by a mean 0.004 eV (0.6% of their mean size), and by at most 0.03."], "outcome": "The top is a saddle that was converged on DFT's forces, with a negative curvature along its mode. DFT relaxations from its two sides gave the structures before and after it. Those could stop at 0.05 eV/Å, so either may be a shelf and no true minimum. The saddle's mode hardly changes the reacting I–H distance, so it's mainly another motion, such as a turn, a slide or an approach to the slab.", "top_above_the_reactants_eV": {"rev-vdW-DF2": 0.06, "r²SCAN+rVV10": 0.03, "optB88-vdW": 0.06, "RPBE": 0.05, "range": "0.03 eV, of values near zero (0.03 eV without RPBE)"}, "top_above_the_free_molecule_eV": {"rev-vdW-DF2": -0.34, "r²SCAN+rVV10": -0.38, "optB88-vdW": -0.36, "RPBE": 0.1, "range": "0.48 eV, 163% of their mean size (0.04 eV without RPBE)", "signs": "differ, but only by RPBE's"}, "reaction_energy_eV": {"rev-vdW-DF2": -1.89, "r²SCAN+rVV10": -2.15, "optB88-vdW": -1.92, "RPBE": -1.88, "range": "0.27 eV, 14% of their mean size (0.26 eV without RPBE)", "signs": "agree"}, "rates": {"about": "By transition-state theory, at kT/h over the highest in free energy of the top and the two sides, with no tunnelling, diffusion or count of equivalent paths. Where two fragments meet, a constant is per site, and is to be multiplied by both coverages. The adsorbate's atoms vibrate harmonically on a rigid slab, with imaginary modes and those under 50 cm⁻¹ raised to that, which understates the entropy of what is loosely bound.", "°C": [200, 300, 400], "forward": {"rev-vdW-DF2_zero_point_change_to_the_top_eV": -0.01, "rev-vdW-DF2_prefactor_over_the_top_at_300_°C_per_s": "4.7e+12", "log10_rate_constant_per_s": {"rev-vdW-DF2": [12.2, 12.3, 12.3], "r²SCAN+rVV10": [12.5, 12.5, 12.6], "optB88-vdW": [12.1, 12.2, 12.3], "RPBE": [12.3, 12.4, 12.4], "range": [0.4, 0.3, 0.3], "range_without_RPBE": [0.4, 0.3, 0.3]}}, "backward": {"rev-vdW-DF2_zero_point_change_to_the_top_eV": -0.05, "rev-vdW-DF2_prefactor_over_the_top_at_300_°C_per_s": "3.2e+13", "log10_rate_constant_per_s": {"rev-vdW-DF2": [-6.7, -3.1, -0.6], "r²SCAN+rVV10": [-9.2, -5.2, -2.4], "optB88-vdW": [-7.1, -3.4, -0.9], "RPBE": [-6.6, -3.0, -0.5], "range": [2.6, 2.2, 1.9], "range_without_RPBE": [2.5, 2.1, 1.8]}}, "from_the_gas": {"about": "Of an ideal gas that is trapped at every collision, and then either leaves or takes this step, on 15 sites a nm².", "collisions_per_site_and_s_at_10_Pa": [7100.0, 6500.0, 6000.0], "log10_chance_per_collision": {"rev-vdW-DF2": [0.0, -0.1, -0.1], "r²SCAN+rVV10": [0.0, 0.0, 0.0], "optB88-vdW": [0.0, 0.0, -0.1], "RPBE": [-3.3, -3.0, -2.7], "range": [3.3, 3.0, 2.7], "range_without_RPBE": [0.0, 0.1, 0.1]}}}, "in_rev-vdW-DF2": {"apart": {"HI*": "no bond to the slab", "H*": "H to 1 Si", "I*": "I to 1 Si"}, "along_the_path": {"before": {"eV_against_the_top_on_the_structures_mesh": -0.06, "parting_I1–H2_Å": 1.65, "bonded": "no bond to the slab"}, "top": {"eV_against_the_top_on_the_structures_mesh": 0.0, "parting_I1–H2_Å": 1.64, "bonded": "no bond to the slab"}, "after": {"eV_against_the_top_on_the_structures_mesh": -1.55, "parting_I1–H2_Å": 3.7, "bonded": "I to 1 Si; H to 1 Si"}}, "at_the_top": {"bonds_to_the_slab_Å": "none, and the nearest contact is 3.16 Å", "own_bonds_Å": {"I1–H2": 1.64}, "bader_charge_e": 0.07, "bader_charges_e": {"I1": 0.11, "H2": -0.04}, "work_function_eV": {"clean": 4.92, "with_it": 4.55}, "largest_move_of_a_slab_atom_Å": 0.08, "wavenumbers_cm-1": "121i 20 25 38 284 2114", "structure_Å": "I1 0.00 0.00 2.73; H2 1.19 1.12 2.66"}}, "notes": ["No barrier was sought between the gas and its adsorbed state."], "run_times": ["a search for a fragment's poses with the learned potential PET-MAD (92 atoms): 210 s on 16 vCPUs (AMD EPYC).", "a search for a step's saddles with the learned potential PET-MAD (92 atoms): 1,309 s on 16 vCPUs (AMD EPYC).", "rev-vdW-DF2 search for a saddle and its ends in our DFT code, with the learned potential PET-MAD choosing the steps, 2 runs (92 atoms): 752 to 784 s each on 16 vCPUs (AMD EPYC, Intel Xeon).", "rev-vdW-DF2 relaxation of a slab in our DFT code (90 atoms): 40 s on 16 vCPUs (AMD EPYC).", "rev-vdW-DF2 single point on a slab in our DFT code, with a search for lower electronic states, 3 runs (90 to 92 atoms): 27 to 735 s each on 16 vCPUs (AMD EPYC, Intel Xeon).", "r²SCAN+rVV10 single point on a slab in our DFT code, with a search for lower electronic states, 2 runs (90 to 92 atoms): 126 to 192 s each on 16 vCPUs (AMD EPYC).", "optB88-vdW single point on a slab in our DFT code, with a search for lower electronic states, 2 runs (90 to 92 atoms): 44 to 57 s each on 16 vCPUs (AMD EPYC).", "RPBE single point on a slab in our DFT code, with a search for lower electronic states, 2 runs (90 to 92 atoms): 29 to 74 s each on 16 vCPUs (AMD EPYC).", "searches for saddles and their ends with a learned potential, and not DFT (92 atoms): 26 s on one shared H100.", "rev-vdW-DF2 force constants of an adsorbate by finite differences in our DFT code (92 atoms): 171 s on 16 vCPUs (AMD EPYC)."]}